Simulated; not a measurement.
{"formula": "SnTe3O8", "space_group": "Ia-3", "property": "effective masses", "method": {"name": "r²SCAN without spin–orbit coupling or phonons, as the bare bands' conductivity masses, averaged over each edge's carriers at 300 K", "program": "The DFT code and BoltzTraP2 26.3.1", "known_error": "We have no test on bands as narrow as its holes', whose masses depend strongly on the functional, and whose real carriers often hop as small polarons, while in our tests the electrons' masses of 12 semiconductors were 8% off HSE06's."}, "notes": ["The distance to the next band is the least at one k-point, among the states within 0.1 eV of the edge.", "Spin–orbit coupling on its heavy atoms can change the masses markedly.", "The remaining notes are on the crystal's structure and ground state.", "The gap in r²SCAN is typically 20 to 30% too narrow, by our tests."], "caution": "Some of these results are doubtful; see the notes after them.", "structure": {"cell": {"a": 11.256}, "sites": [["Sn", "8a", 0, 0, 0], ["Te", "24d", 0.2024, 0, 0.25], ["O", "16c", 0.1662, 0.1662, 0.1662], ["O", "48e", 0.0674, 0.1391, 0.5966]], "relaxed_in": "r²SCAN", "starting_structure": "a measured one from the Crystallography Open Database"}, "values": {"electron_mass_mₑ": 0.91, "electron_density_of_states_mass_mₑ": 0.87, "effective_density_of_conduction_states_at_300_K_per_cm3": 2e+19, "conduction_bottom_at": "H", "distance_to_the_next_conduction_band_eV": 0.26, "hole_mass_mₑ": 12, "hole_density_of_states_mass_mₑ": 20, "effective_density_of_valence_states_at_300_K_per_cm3": 2.2e+21, "valence_top_at": "H", "distance_to_the_next_valence_band_eV": 0.0}, "ground_state": {"method": "r²SCAN", "program": "dft", "energy_above_hull_meV_per_atom": 0, "magnetic_order": "none"}, "notes_on_the_results": {"notes": ["Three bands meet at the valence top, to within 5 meV.", "A check of the slopes at some points suggests that the interpolation makes the holes about 8% too heavy."]}, "run_times": {"this_property": ["r²SCAN single point with band energies, 5 runs (48 atoms, 3×3×3 k-mesh): from 17 s (bands at 11 k-points) to 2.2 min (bands at 320 k-points) on 16 vCPUs (AMD EPYC), summing to 5.8 min.", "r²SCAN single point with band energies (48 atoms, 3×3×3 k-mesh, bands at 1 k-point): 19 s on 4 vCPUs (AMD EPYC).", "BoltzTraP2, band interpolation and Boltzmann transport (48 atoms, 12 bands, 123 irreducible k-points): 6 s on 4 vCPUs (Intel Xeon).", "Together these used 95 vCPU-minutes."]}}